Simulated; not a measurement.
{"formula": "CaSiF6", "space_group": "R-3", "property": "lattice thermal conductivity", "of": {"temperature_K": 600}, "method": {"name": "the phonons' Boltzmann equation with three-phonon, four-phonon and isotope scattering, and wave-like tunnelling between branches, on forces from r²SCAN", "program": "The DFT code, phono3py 4.13 and FourPhonon 1.3, with our own scripts for the force constants", "known_error": "In our tests near 300 K, some in PBEsol, crystals that were too anharmonic for this method or had imaginary modes came out at 0.3 to 4 times the measured value."}, "notes": ["The crystal is taken as perfectly ordered, and any mixing of its elements on one kind of site, as in a solid solution, would usually lower the conductivity, and greatly if their masses differ widely.", "Wavevectors q are in the reciprocal axes of the conventional cell.", "The remaining notes are on the crystal's structure and ground state.", "The gap of a halide in r²SCAN is typically 25 to 35% too narrow, by our tests."], "caution": "Some of these results are doubtful; see the notes after them.", "values": {"conductivity_W_per_m_K": null}, "structure": {"cell": {"a": 5.217, "c": 13.742}, "sites": [["Ca", "3a", 0, 0, 0], ["Si", "3b", 0, 0, 0.5], ["F", "18f", 0.0322, 0.2793, 0.5712]], "relaxed_in": "r²SCAN", "starting_structure": "a guess, made by putting other elements into another crystal's structure, and relaxing or resizing it with learned potentials"}, "ground_state": {"method": "r²SCAN", "program": "dft", "energy_above_hull_meV_per_atom": 0, "magnetic_order": "none"}, "notes_on_the_results": {"notes": ["The conductivity isn't settled, since at 600 K the calculated widths of its phonons are on average 18.1% of their frequencies, counting none as over 100%, and we trust this perturbation theory only up to 8%. Without four-phonon scattering, whose calculated rates are unsure once they are so high, the mean width would be 4.7%. The fitted force constants give no imaginary phonon.", "The solution itself came to 1.08 W/(m K), as a mean over directions. That and the figures below may be far off, and count as no values. In our tests, crystals that were too anharmonic mostly came out at 0.4 to 0.9 times their measured conductivities, but CuI at 4 times. The force constants were fitted to the forces in 170 randomly displaced supercells, with Born charges found by perturbation theory with r²SCAN.", "By direction, the solution came to 1.02 W/(m K) in the plane of a and b, and 1.20 along c.", "The heat capacity is 2.83 MJ/(m³ K). In displacements as large as classical thermal motion's, the cubic forces are 21% of the harmonic ones. The strongest bonds set that figure, which says little of a loosely held atom. Over all the modes, most of which carry little heat, the phonons' widths are on average 18.1% of their frequencies, and would be 4.7% without four-phonon scattering. Four-phonon collisions make 52% of the scattering of those that carry the heat.", "Half of the heat is carried by phonons below 49 cm⁻¹, and nine tenths below 500, in a spectrum that reaches 837 and whose widest gap runs from 551 to 685. Half is carried by free paths of over 1.2 nm, in modes that hold 1.4% of the heat capacity. Half is carried by phonons that are faster than 2.5 km/s, and half by those that live longer than 0.59 ps. These medians follow whichever modes still carry the heat, so more scattering can raise them.", "By frequency, in steps of 100 cm⁻¹ from zero, the shares of the heat are 57, 10, 19, 3, 2, 4, 0 and 5%, with 1% above 800. By branch, counted from the lowest at each wavevector, the first 6 carry 23, 28, 5, 3, 5 and 2%, and the other 18 together 33%.", "These are the 8 modes with the largest shares of the heat on this mesh of 1,089 wavevectors, each with its number of equivalent wavevectors, its frequency, speed and lifetime, and their joint share: branch 2 at q = (1/11, 0, 0), ×6, 21 cm⁻¹, 4.2 km/s, 7.4 ps, 10.6%; branch 1 at q = (1/11, 0, 0), ×6, 13 cm⁻¹, 3.1 km/s, 6.9 ps, 5.5%; branch 2 at q = (0, 1/11, 1/3), ×6, 27 cm⁻¹, 3.9 km/s, 3.4 ps, 4.3%; branch 3 at q = (1/11, 0, 0), ×6, 30 cm⁻¹, 4.7 km/s, 1.1 ps, 2.0%; branch 2 at q = (1/11, 1/11, 1/3), ×6, 30 cm⁻¹, 3.4 km/s, 2.6 ps, 2.0%; branch 1 at q = (1/11, 1/11, 0), ×6, 20 cm⁻¹, 2.5 km/s, 4.8 ps, 1.9%; branch 1 at q = (0, 1/11, 1/3), ×6, 19 cm⁻¹, 2.5 km/s, 3.4 ps, 1.8%; branch 2 at q = (1/11, 0, 1/3), ×6, 39 cm⁻¹, 4.2 km/s, 1.0 ps, 1.6%. The modes nearest Γ also stand for the longer waves that the mesh misses, so their shares, and those of the lowest frequencies, depend on the mesh. The four-phonon rates are sampled at random, so the lifetime and share of a mode that is scattered mostly that way can be far off.", "It would be 71% higher without four-phonon scattering, the same with one isotope of each element, and the same by relaxation times. Tunnelling between modes gives 61% of it, or 0.67 W/(m K), which is left out of the shares of the heat above. Our own correction for the longest sound waves, which phono3py's mesh samples poorly, gives 4% of the conductivity. In grains of 100 nm, whose walls scatter every phonon, it is 1.05 W/(m K), or 97% as much. That includes 0.67 W/(m K) of tunnelling, which was calculated again with the walls' scattering added to the modes' widths. Of the heat in those grains, tunnelling aside, half is carried below 58 cm⁻¹ and nine tenths below 506, and the lowest three branches carry 53%. With tunnelling, the conductivity within such a grain is 1.00 W/(m K) along a, 1.00 along b and 1.17 along c. Tunnelling isn't calculated again for the mean values without four-phonon scattering and with one isotope of each element, but is held at 0.67 W/(m K).", "By the fitted force constants, the lowest optical mode at Γ is 93 cm⁻¹, with 100% of its kinetic energy on F; and the lowest mode of the waves that double the cell, at q = (0, 1/2, 1), is 48 cm⁻¹, moving the atoms mostly perpendicular to c, with 61% of its kinetic energy on F, 22% on Ca and 17% on Si. A mode can be low because its atoms are heavy, so these shares needn't show which atom is held most loosely.", "At 600 K its phonons are strongly damped. Heat then also shifts their frequencies, which is left out, and can change the value by a third or more.", "A separate calculation of its harmonic spectrum, by frozen waves, found no imaginary mode at its own wavevectors."]}, "run_times": {"this_property": ["Drawing of randomly displaced supercells: 2 s on 4 vCPUs (AMD EPYC).", "r²SCAN single point, 174 runs: from 6 s (24 atoms, 12 k-points) to 19 s (40 atoms, 9 k-points) on 4 vCPUs (AMD EPYC), summing to 36 min.", "r²SCAN DFPT permittivity and Born charges with their ground state (8 atoms, 98 k-points, further k-points of its own for the field's response): 6 s on 16 vCPUs (AMD EPYC).", "phono3py and FourPhonon, phonon Boltzmann transport with three-phonon scattering and randomly sampled four-phonon processes, after a fit of force constants to given forces (8 atoms, 1,089 three-phonon q-points): 3.4 min on 16 vCPUs (AMD EPYC).", "Together these used 3.3 vCPU-hours."]}}